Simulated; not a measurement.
{"formula": "YbCd6", "space_group": "I23", "property": "a calculation that gave no result", "of": "relaxed structure and ground state", "method": {"name": "vdW-DF3-opt2", "program": "VASP 6.6.1", "in_general": "The crystal is relaxed with density functional theory in VASP, a plane-wave PAW code, using vdW-DF3-opt2, a nonlocal van der Waals functional, with spin. DFT starts from a learned potential's guess (PET-MAD or PET-OMat) where that lies near the starting structure, and from the starting structure too where the guess goes far. A few collinear magnetic orders are tried wherever a moment survives, and the relaxation keeps the starting symmetry unless such an order lowers it. All this is at 0 K, for perfectly ordered crystals, without zero-point energy, spin–orbit coupling or a Hubbard U. VASP gives the energies, forces and stresses, and our own optimiser moves the atoms and the cell, with the stress corrected for the finite cutoff.", "caveats": ["In the real crystal, the Cd₄ tetrahedron at the centre of each cluster takes several orientations at random. Here they all have the same idealised one, with corners on the threefold axes."]}, "notes": ["Its times may leave out other runs that it had begun."], "structure": {"relaxed_in": null, "starting_structure": "one of 1971 from the Crystallography Open Database, in which we moved one misplaced Cd site", "before_relaxation": {"space_group": "I23", "cell": {"a": 15.638}, "sites": [["Yb", "24f", 0, 0.1879, 0.3014], ["Cd", "24f", 0, 0.2305, 0.0914], ["Cd", "8c", 0.43, 0.43, 0.43], ["Cd", "24f", 0.201, 0.114, 0.3434], ["Cd", "8c", 0.1645, 0.1645, 0.1645], ["Cd", "24f", 0, 0.4055, 0.3488], ["Cd", "12d", 0.4065, 0, 0], ["Cd", "8c", 0.8355, 0.8355, 0.8355], ["Cd", "24f", 0.799, 0.886, 0.6566], ["Cd", "12e", 0.1956, 0, 0.5]]}}, "notes_on_the_results": {"notes": ["It was stopped before it finished."]}, "run_times": {"this_calculation": ["The learned potential PET-MAD, first guess at the structure, which DFT may not use (84 atoms): 17 s on 4 vCPUs (AMD EPYC).", "VASP, vdW-DF3-opt2 single point, 2 runs (84 atoms, 2×2×2 k-mesh, spin-polarised, light settings): 71 min to 4.0 h each on 32 vCPUs (AMD EPYC).", "The learned potential PET-OMat, finite-difference Hessian to precondition DFT's relaxation, 2 runs (84 atoms): 15 to 22 s each on 4 vCPUs.", "VASP, vdW-DF3-opt2 relaxation, unfinished, 2 runs (84 atoms): 10 h (3×3×3 k-mesh) and 10 h (2×2×2 k-mesh) on 32 vCPUs (AMD EPYC).", "Together these used 806 vCPU-hours."]}}